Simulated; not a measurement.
{"formula": "LiFeP", "space_group": "P4/nmm", "property": "electric field gradients and quadrupole couplings", "method": {"name": "r²SCAN", "program": "dft", "known_error": "In our tests on 74 crystals, none a known magnet or with a U, 83 quadrupole couplings lay typically 10% from the measured ones, but small ones can be far off, and in four salts with nearly degenerate d orbitals Fe's Mössbauer splittings were mostly 1.6 to 3 times too large."}, "notes": ["The gradients are for atoms at rest. Vzz is the tensor's principal value of largest size. A coupling is the size of eQVzz/h, for the isotope's tabulated quadrupole moment Q (Stone, IAEA, INDC(NDS)-0833, 2021).", "The gradients are those of the magnetic state, whose order, uneven filling of the orbitals or slight distortion can give a site a gradient or an asymmetry that the structure's symmetry forbids. Where it makes a site's atoms differ, the largest is given. An NQR line leaves out the hyperfine field of that order, which would split it.", "The remaining notes are on the crystal's structure and ground state.", "In square sheets of Fe in tetrahedra, r²SCAN gives moments that are too large, and often a gap. Real crystals with such sheets are mostly metals, with smaller moments or, as in FeSe and LiFeAs, no magnetic order.", "r²SCAN can give a metal moments that are too large, or that the real one lacks, and can choose the wrong order."], "caution": "Some of these results are doubtful; see the notes after them.", "values": {"sites": {"Li": {"Vzz_1e21_V_per_m2": -0.07, "asymmetry": 0.01, "Vzz_axis": "along c (towards a neighbouring P)", "isotope": "7Li", "quadrupole_coupling_size_MHz": 0.064, "highest_NQR_line_MHz": 0.032}, "Fe": {"Vzz_1e21_V_per_m2": -2.54, "asymmetry": 0.39}, "P": {"Vzz_1e21_V_per_m2": 1.44, "asymmetry": 0.83}}}, "structure": {"origin_choice": 2, "cell": {"a": 3.733, "c": 6.026}, "sites": [["Li", "2c", 0.25, 0.25, 0.349], ["Fe", "2a", 0.75, 0.25, 0], ["P", "2c", 0.25, 0.25, 0.7783]], "relaxed_in": "r²SCAN", "starting_structure": "a calculated one from the Materials Project"}, "ground_state": {"method": "r²SCAN", "program": "dft", "energy_above_hull_meV_per_atom": 0, "magnetic_order": "antiferromagnetic"}, "notes_on_the_results": {"notes": ["At Fe and P, a coarser mesh of k-points may change the gradient by up to a quarter, or by 0.04 × 10²¹ V/m² where it is small.", "Where the asymmetry is near 1, Vzz's sign and axis say little.", "The remaining notes are on the crystal's structure and ground state.", "Learned potentials relaxed some other structures of this formula and put them higher, and DFT didn't calculate them, so one may still be lower.", "In its magnetic order, a distortion strains the crystal by up to 1.5%, which is averaged out in the structure that is given."]}, "run_times": {"this_property": ["r²SCAN single point with electric field gradients, 2 runs (12 atoms, spin-polarised): 12 s (512 k-points) and 21 s (1,152 k-points) on 16 vCPUs (AMD EPYC)."]}}